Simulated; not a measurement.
{"formula": "MnCoRuAl", "space_group": "F-43m", "property": "magnetic ground state among collinear orders", "method": {"name": "r²SCAN", "program": "dft", "known_error": "On metals of V to Ni other than oxides and halides in our tests, it told rightly whether a magnet has a net moment or is an antiferromagnet in 82 of 96, made strong magnets' net moments 14% too large on average, and gave moments to 13 of 22 that have no magnetic order. Its competing phases and elements may have used any of our builds. Put on one zero, their energies agreed within 0.13 meV per atom in nine of ten, but about one magnetic run in fifty ended in another state."}, "notes": ["The moments are spins alone, and a site's is that within a sphere whose radius is about 0.4 of its atom's shortest bond.", "r²SCAN puts the magnetic metals Cr, Fe and Co too low in energy beside many of their compounds, so one that has been made can seem unstable, most of all where that element is among its competing phases.", "Plain r²SCAN's moments in the antiferromagnetic metals that we tested were about right where the measured ones are large, but 1 to 2 μB too high where those are about 2 μB or less. Plain r²SCAN also gives moments, small or large, to many metals that have no magnetic order."], "caution": "Some of these results are doubtful; see the notes after them.", "structure": {"cell": {"a": 5.863}, "sites": [["Mn", "4a", 0, 0, 0], ["Co", "4c", 0.25, 0.25, 0.25], ["Ru", "4d", 0.75, 0.75, 0.75], ["Al", "4b", 0.5, 0.5, 0.5]], "relaxed_in": "r²SCAN", "starting_structure": "a calculated one from the Open Quantum Materials Database"}, "values": {"magnetic_order": "antiferromagnetic", "kind_of_order_is_decided_in_this_method": true, "net_moment_μB_per_formula_unit": 0.0, "site_moments_μB": {"Mn": [3.26, -3.26], "Co": [1.24, -1.24], "Al": [0.04, -0.04]}, "list_of_orders": [{"order": "the ground state's order (spins opposed in 1/4 of the Co–Mn pairs at 2.52 Å and half of the Co–Co pairs at 4.12 Å)", "energy_meV_per_magnetic_atom": -109}, {"order": "spins opposed in 1/4 of the Co–Mn pairs at 2.52 Å and none of the Co–Co pairs at 4.12 Å (0.9 μB on Co)", "energy_meV_per_magnetic_atom": -14.3}, {"order": "parallel spins (0.7 μB on Co)", "energy_meV_per_magnetic_atom": 0}]}, "ground_state": {"method": "r²SCAN", "program": "dft", "energy_above_hull_meV_per_atom": 47}, "notes_on_the_results": {"notes": ["By their coarse meshes of k-points, the list's energies can be several meV off.", "Spins are opposed in 1/4 of the Co–Mn pairs at 2.54 Å.", "This is the lowest state found from ten collinear starts. The list's distances and energies, per Mn or Co atom, are from rougher runs with fewer k-points, on the structure relaxed from parallel spins. With the two compared states relaxed and with the full k-points, this state lies 127 meV per Mn or Co atom below parallel spins. The list leaves out further states, from +1.5 up.", "In its magnetic order, a distortion strains the crystal by up to 0.8% and shifts atoms by up to 0.04 Å, which is averaged out in the structure that is given."]}}